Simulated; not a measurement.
{"formula": "C20H28MnNa2O26", "space_group": "C2/m", "property": "band gap", "method": {"name": "HSE06, without phonons or spin–orbit coupling", "program": "dft", "known_error": "In our tests on eight chalcogenides of divalent manganese, HSE06 missed the measured gap by 0.3 eV on average, and was about 1 eV too narrow in the one oxide."}, "notes": ["Excitations within a partly filled d shell can absorb light far below this gap.", "Coordinates of k are in the reciprocal axes of the conventional cell.", "The remaining notes are on the crystal's structure and ground state.", "r²SCAN+U+rVV10 can choose the wrong magnetic order, or give one to a crystal that really has none."], "caution": "The crystal's structure or ground state is in some doubt; see the notes after the results.", "values": {"band_gap_eV": 2.57, "gap_type": "direct", "valence_top_at": "zone-boundary point k = (0, 0, 0.5)", "conduction_bottom_at": "zone-boundary point k = (0, 0, 0.5)", "least_direct_gap_eV": 2.57, "sizes_of_the_largest_moments_within_atomic_spheres_μB": {"Mn": 4.26}}, "structure": {"cell": {"a": 7.016, "b": 20.212, "c": 10.334, "beta": 102.4}, "sites": [["Na", "4i", 0.3172, 0, 0.3289], ["Mn", "2a", 0, 0, 0], ["H", "4h", 0, 0.1254, 0.5], ["H", "4h", 0, 0.3663, 0.5], ["H", "8j", 0.09, 0.1342, 0.0592], ["H", "8j", 0.0876, 0.3718, 0.0609], ["H", "8j", 0.1027, 0.039, 0.7686], ["H", "8j", 0.1178, 0.461, 0.933], ["H", "8j", 0.2298, 0.2491, 0.1577], ["H", "8j", 0.2233, 0.4617, 0.401], ["C", "4h", 0, 0.1788, 0.5], ["C", "4h", 0, 0.3128, 0.5], ["C", "8j", 0.1001, 0.2108, 0.6136], ["C", "8j", 0.0997, 0.2808, 0.6137], ["C", "8j", 0.1986, 0.1643, 0.7227], ["C", "8j", 0.1971, 0.3283, 0.7211], ["O", "4g", 0, 0.1051, 0], ["O", "4g", 0, 0.4013, 0], ["O", "4i", 0.0349, 0, 0.7929], ["O", "4i", 0.3149, 0, 0.094], ["O", "4i", 0.3284, 0, 0.5611], ["O", "8j", 0.2018, 0.1042, 0.6972], ["O", "8j", 0.2031, 0.3874, 0.6968], ["O", "8j", 0.2271, 0.1947, 0.1614], ["O", "8j", 0.226, 0.3125, 0.163]], "relaxed_in": "r²SCAN+U+rVV10 (U = 1.7 eV on Mn)", "starting_structure": "a measured one from the Crystallography Open Database"}, "ground_state": {"method": "r²SCAN+U+rVV10", "program": "dft", "energy_above_hull_meV_per_atom": 91, "band_gap_eV": 1.48, "magnetic_order": "ferromagnetic", "kind_of_order_is_decided_in_this_method": false}, "notes_on_the_results": {"notes": ["Both edges belong to the majority spin.", "The conduction bands are as low at Γ, to within 0.01 eV.", "The remaining notes are on the crystal's structure and ground state.", "Its volume ends 6% smaller than in the measured structure from which it began. The calculation leaves out thermal and zero-point expansion.", "The magnetic order is undecided, since the lowest states are too close to rank with confidence. The spins lie 7.0 Å or more apart and hardly couple, so they would be paramagnetic at all but the lowest temperatures."]}, "run_times": {"this_property": ["HSE06 single point with band energies (77 atoms, 10 k-points, bands at 5 k-points, spin-polarised): 44 s on 32 vCPUs (AMD EPYC)."]}}